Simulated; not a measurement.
{"formula": "Y2CoSi3", "space_group": "P6/mmm", "property": "optical response and colour of a metal", "method": {"name": "r²SCAN", "program": "dft", "known_error": "In our tests on 21 metals, its reflectance near 633 nm missed the measured one by 4 percentage points in the median, but by 19 to 28 in copper, TiN and AuAl₂, and in an earlier test by 38 in VN."}, "notes": ["The spectrum is that of independent particles, without local fields or spin–orbit coupling. The free electrons' damping isn't calculated, but taken as 0.1 eV. The transitions between bands are smeared by 0.1 eV, and their lifetimes, which would smooth peaks and dips, are left out.", "A reflectance is a flat surface's at normal incidence, and the colour is that of its mirror reflection in daylight. They and ε are means over polarisations. The film is free-standing and has that mean ε, and the sunlight is AM1.5G. The sphere is far smaller than the wavelength, and a value for a range is a mean over photon energy.", "The lowest plasmon is taken as the first energy at which ε₁ rises through zero with an ε₂ under 2, or under 5 if that zero is sharp. The strongest peak of energy loss can lie far higher. Over 8 eV ε₁ often grazes zero, so the plasmon can be many eV wide, and another zero could have counted. Its energy hasn't been tested against measurement.", "The remaining notes are on the crystal's structure and ground state.", "r²SCAN puts the magnetic metals Cr, Fe and Co too low in energy beside many of their compounds, so one that has been made can seem unstable, most of all where that element is among its competing phases."], "values": {"unscreened_plasma_energy_of_free_electrons_eV": 3.22, "least_unscreened_plasma_energy_over_polarisations_eV": 3.04, "polarisation_of_plasmon_and_onset": "along c", "lowest_plasmon_eV": 16.34, "interband_onset_eV": null, "reflectance_percent": {"450 nm": 44, "550 nm": 44, "633 nm": 45, "650 nm": 46}, "permittivity_at_633_nm": {"ε1": 4.0, "ε2": 15}, "interband_ε2": {"0.5 eV": 47, "0.75 eV": 35, "1 eV": 23, "1.25 eV": 16, "1.5 eV": 17, "2 eV": 14, "3 eV": 14, "5 eV": 11}, "colour_CIELAB": {"L*": 72, "a*": 1, "b*": 0, "C*": 1}, "sunlight_absorbed_by_an_opaque_piece_percent": 51, "daylight_through_a_10_nm_film_percent": 31, "width_of_hyperbolic_range_eV": 0.0, "absorption_of_a_small_sphere_in_water_um2_per_um3": {"400 to 700 nm": 14, "700 to 1350 nm": 6.9}, "mean_interband_ε2_from_800_to_2500_nm": 26}, "structure": {"cell": {"a": 7.932, "c": 4.048}, "sites": [["Y", "1a", 0, 0, 0], ["Y", "3f", 0.5, 0, 0], ["Co", "2d", "1/3", "2/3", 0.5], ["Si", "6m", 0.1723, 0.3446, 0.5]], "relaxed_in": "r²SCAN", "starting_structure": "a guess, made by putting other elements into another crystal's structure, and relaxing or resizing it with learned potentials"}, "ground_state": {"method": "r²SCAN", "program": "dft", "energy_above_hull_meV_per_atom": 23, "magnetic_order": "none"}, "notes_on_the_results": {"notes": ["The free electrons' plasma energy is 3.22 eV (3.0 across c and 3.6 along c). The plasmon is given for light polarised along c, where the crystal conducts best. That polarisation's ε₁ first rises through zero at 1.34 eV, but with an ε₂ of 9.3 that is too damped to count as a plasmon. The lowest zero that is sharp, or has little loss, is the plasmon at 16.34 eV.", "Up to 8 eV, the mean ε₂ of the transitions between bands has local peaks of 49 at 0.6 eV, 20 at 1.6 eV and 14 at 4.6 eV. For light polarised along c, the ε₂ of the transitions between bands is already over 1 at 0.3 eV, the lowest energy that is looked at, so no onset is given. A clear window, in which it stays under 1 just above the plasmon, is looked for only where the plasmon lies under 5 eV.", "At 633 nm, depending on the polarisation, it reflects 46% across c and 43% along c, a contrast of 3 points.", "Between 0.5 and 5 eV, a small sphere of it in water absorbs with its most prominent peak at 1.32 eV, where its cross-section for each volume is 8.9 μm² per μm³ and ε is −0.39 + 9.5i for the polarisation that absorbs most. By 5 eV that cross-section has risen further, to 49. The sphere's plasmon needs ε₁ near −3.5 and a small ε₂.", "From 5.08 eV to 5.40 eV, ε₁ is negative for one polarisation and positive for another, and that is the widest of several such stretches. But to count as hyperbolic it has to be larger in size than ε₂ in both, and no such range is 0.05 eV wide. Within that stretch it comes nearest at 5.28 eV, where ε is −2.2 + 9.7i across c and 0.35 + 9.8i along c."]}, "run_times": {"this_property": ["r²SCAN single point with independent-particle optics (12 atoms, 396 k-points, 148 bands, k·p interpolation between the k-points): 2.2 min on 4 vCPUs (Intel Xeon)."]}}